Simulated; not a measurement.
{"property": "adsorption energy beyond DFT", "adsorbate": "H2S", "adsorbate_name": "hydrogen sulfide", "adsorbate_formula": "H2S", "surface": "bare Ir(111)", "series": ["Adsorption of the hydrides of Si, P, S and Cl on bare Ir(111), changing the element", "Adsorption of the hydrides of group 16 on bare Ir(111), changing the element", "Adsorption of H2S and the thiols, RSH, on bare Ir(111), changing the group R", "Adsorption of H2S on the close-packed faces of bare metals, changing the metal"], "definition": "The energy of the slab with one adsorbate, less those of the relaxed clean slab and the free adsorbate, so that a negative one means binding. It has no zero-point, thermal or spin–orbit term.", "slab": "The slab was cut from the bulk crystal, with 4 atomic layers. The lowest 2 are held at the bulk's places. Its cell has 64 Ir, and one adsorbate on one side, which is 0.98 per nm².", "structures": "A value beyond DFT is from single points on r²SCAN+rVV10's lattice and structures, and not at its own minimum. The structure with the adsorbate is the lowest found in which it stays whole, from poses that learned potentials proposed. Its S is bonded to 1 Ir of the surface.", "methods": {"RPA": "Exact exchange and the RPA's correlation on PBEsol's orbitals, with PAW, cutoffs of 570 eV for the orbitals and 200 eV for the response, and the DFT code's own corrections for that cutoff and for the mesh. It takes the whole slab, without spin, in a cell 22 Å high, with a shifted 2×2 mesh, and the free adsorbate in a box. The slab has Fermi–Dirac smearing of 0.1 eV.", "the functionals": "Plane-wave PAW DFT, with a dipole correction and Gaussian smearing of 0.2 eV, extrapolated to none. r²SCAN+rVV10 relaxed the slabs at a cutoff of 570 eV with a shifted 2×2 mesh, and their energies are single points with a shifted 3×3 mesh. rev-vdW-DF2, vdW-DF2 and RPBE each relaxed the lowest structure and its references again, with no search of its own (so a looser form may be lower in it) and with the slab scaled to its own lattice, at 510 eV (570 for vdW-DF2). The free adsorbate is in a box, at Γ with 0.01 eV of smearing. The DFT code's cutoffs are the middle of a smooth edge, and its single points have its search for lower electronic states. The slab's runs have no spin."}, "known_errors": {"beyond DFT": "Against 16 measured energies of NH₃ and small organic molecules on Cu, Ag, Au and Pt, RPA erred by 0.12 eV (18%) on average, and missed our marks for changes between like cases; r²SCAN+rVV10 erred by 0.22 eV (31%) in the same cases. In tests of convergence alone, a finer mesh or a higher response cutoff moved the RPA by 0.01 eV (1%) on average.", "the functionals": "Against 16 measured energies of NH₃ and small organic molecules on Cu, Ag, Au and Pt, r²SCAN+rVV10 failed our check. It missed them by 0.22 eV on average (31% of their mean), always binding too strongly, and changes between like cases by 0.22 eV (42%). The other methods' errors in the energies were 11% in rev-vdW-DF2, 34% in vdW-DF2 and 55% in RPBE (4 cases). Against the RPA on its own structures, on Cu, Ru, Mo and TiN, r²SCAN+rVV10 bound molecules more strongly by 0.42 eV on average (44%, in 38 cases), and atoms and radicals by 0.45 eV (12%, in 17). rev-vdW-DF2 did so by 21% and 13%. In 70 random cases, two searches that were at least as thorough as this one differed by over 0.05 eV in five (by up to 1.2 eV, or about 50%), and in a sixth only one of them found a minimum with the molecule whole. So a lower structure is missed in a few per cent or more. In 25 cases, 1.3 to 2 times the area moved the energy by 0.02 eV on average (1%), and 0.19 at most. On ten metallic faces two more held layers moved CO's and O's energies by 0.06 eV on average (2%), and by 0.13 at most. "}, "notes": ["In r²SCAN+rVV10 the search also met a lower product of a reaction, so the whole adsorbate is at best metastable."], "adsorption_energy_eV": {"RPA": -0.93, "r²SCAN+rVV10": -1.22}, "structure": {"about": "In Å, from the slab's nearest atom, with z along the outward normal.", "cell_ang": [[10.844, 0.0, 0.0], [-5.422, 9.391, 0.0], [0.0, 0.0, 24.0]], "adsorbate": ["S 0.00 -0.07 2.32", "H 0.97 0.79 2.69", "H -0.97 0.80 2.69"], "nearest_atoms_of_the_slab": ["Ir 0.00 0.00 0.00", "Ir -1.36 2.37 -0.12", "Ir 1.36 2.37 -0.12", "Ir 2.74 0.00 -0.12", "Ir -2.74 -0.01 -0.12", "Ir -1.37 -2.37 -0.12", "Ir 1.37 -2.37 -0.12", "Ir 4.07 2.35 -0.11", "Ir -4.07 2.35 -0.11", "Ir 0.00 -1.55 -2.26"]}, "run_times": ["the RPA on PBEsol's orbitals, in the DFT code, 3 runs (3 to 67 atoms): 19 to 178 s each on one H200."]}